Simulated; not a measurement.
{"formula": "Ag2F5", "space_group": "P-1", "property": "lattice thermal conductivity", "of": {"temperature_K": 300}, "method": {"name": "the phonons' Boltzmann equation with three-phonon, four-phonon and isotope scattering but none by spins, and wave-like tunnelling between branches, on forces from r²SCAN", "program": "The DFT code, phono3py 4.13 and FourPhonon 1.3, with our own scripts for the force constants", "known_error": "In our test of r²SCAN near 300 K on 7 crystals with such strongly damped phonons, it was typically a factor of 1.4 from the measured value, and mostly too low. None of those was a metal or a magnet, or held hydrogen."}, "notes": ["The conductivity is a mean over directions, for the perfect lattice as it is at 0 K, whether or not that survives to this temperature.", "The force constants were fitted to the forces in 142 randomly displaced supercells, with Born charges found by perturbation theory with PBEsol+U, on the crystal as relaxed in that, with a U of 5 eV on Ag.", "The forces are those of the ferrimagnetic state that was calculated, at 0 K. Heat that the spins carry is left out, and so is their scattering of phonons. That scattering would lower the lattice's part, above all where the spins are disordered. In our test at 300 K, MnF₂, MnO and MnTe, and NiO and Fe₂O₃ with a U, came out at 0.7 to 1.4 times their measured conductivities, but Cr₂O₃ at 3.4 times.", "The strongest bonds set the cubic forces' share, which says little of a loosely held atom.", "The carriers' medians are weighted by the heat that each mode carries, and that of the free path needn't be the product of the other two. These medians follow whichever modes still carry the heat, so more scattering can raise them.", "The carriers' speed along a direction is only its part that way, and the figures that name no direction are of the mean.", "Branches are counted from the lowest at each wavevector.", "The phonons' mesh has 135 wavevectors, and a listed mode's share of the heat is that of all its equivalent wavevectors together. The modes nearest Γ also stand for the longer waves that the mesh misses, so their shares, and those of the lowest frequencies, depend on the mesh. The four-phonon rates are sampled at random, so the lifetime and share of a mode that is scattered mostly that way can be far off.", "Tunnelling between branches is in the conductivity, and is left out of the shares of the heat and of the medians.", "An element's sites are numbered in the order in which the structure lists them.", "The heat capacity and the diffusivity too are the vibrations' alone.", "Wavevectors q are in the reciprocal axes of the conventional cell.", "The remaining notes are on the crystal's structure and ground state.", "r²SCAN can choose the wrong magnetic order, or give one to a crystal that really has none."], "caution": "Some of these results are doubtful; see the notes after them.", "values": {"conductivity_W_per_m_K": 1.2, "conductivity_by_axis_W_per_m_K": {"a": 0.89, "b": 1.2, "c": 1.3}, "principal_conductivities_W_per_m_K": [0.75, 1.2, 1.7], "isotopically_pure_conductivity_W_per_m_K": 1.2, "conductivity_in_100_nm_grains_W_per_m_K": 1.2, "conductivity_by_axis_within_one_100_nm_grain_W_per_m_K": {"a": 0.85, "b": 1.2, "c": 1.3}, "frequency_below_which_heat_is_carried_in_100_nm_grains_cm-1": {"50%": 45, "90%": 448}, "percent_of_heat_by_the_lowest_three_branches_in_100_nm_grains": 45, "lattice_thermal_diffusivity_mm2_per_s": 0.46, "isochoric_heat_capacity_MJ_per_m3_K": 2.58, "heat_carriers": {"median_free_path_nm": 3.5, "median_speed_km_per_s": 1.6, "median_lifetime_ps": 2.4, "percent_of_heat_capacity_that_carries_half_the_heat": 2.2}, "heat_carriers_along_the_best_direction": {"median_speed_km_per_s": 1.4, "median_lifetime_ps": 2.0, "percent_of_heat_capacity_that_carries_half_the_heat": 1.8}, "heat_carriers_along_the_worst_direction": {"median_speed_km_per_s": 0.9, "median_lifetime_ps": 2.6, "percent_of_heat_capacity_that_carries_half_the_heat": 1.2}, "frequency_below_which_heat_is_carried_cm-1": {"50%": 42, "90%": 443}, "percent_of_heat_by_frequency_cm-1": {"0 to 50": 58, "50 to 100": 14, "100 to 150": 5, "150 to 200": 2, "200 to 250": 2, "250 to 300": 2, "300 to 350": 1, "350 to 400": 1, "400 to 450": 6, "450 to 500": 5, "over 500": 4}, "percent_of_heat_by_branch": {"1": 18, "2": 18, "3": 11, "4": 8, "5": 3, "6": 3, "7 to 84": 39}, "modes_that_carry_the_most_heat": [{"branch": 2, "at": "q = (1/9, 0, −1/3)", "equivalent_wavevectors": 2, "frequency_cm-1": 19, "speed_km_per_s": 2.2, "lifetime_ps": 12, "percent_of_heat": 2.4}, {"branch": 2, "at": "q = (1/9, 0, 1/3)", "equivalent_wavevectors": 2, "frequency_cm-1": 18, "speed_km_per_s": 1.9, "lifetime_ps": 13, "percent_of_heat": 2.0}, {"branch": 4, "at": "q = (0, 0, 1/3)", "equivalent_wavevectors": 2, "frequency_cm-1": 30, "speed_km_per_s": 2.9, "lifetime_ps": 4.6, "percent_of_heat": 2.0}, {"branch": 2, "at": "q = (1/9, 0, 0)", "equivalent_wavevectors": 2, "frequency_cm-1": 17, "speed_km_per_s": 2.4, "lifetime_ps": 9.6, "percent_of_heat": 2.0}, {"branch": 3, "at": "q = (1/9, 0, 0)", "equivalent_wavevectors": 2, "frequency_cm-1": 20, "speed_km_per_s": 2.6, "lifetime_ps": 8.0, "percent_of_heat": 2.0}, {"branch": 3, "at": "q = (1/9, −1/5, 0)", "equivalent_wavevectors": 2, "frequency_cm-1": 32, "speed_km_per_s": 3.1, "lifetime_ps": 4.0, "percent_of_heat": 1.6}, {"branch": 3, "at": "q = (0, 1/5, 0)", "equivalent_wavevectors": 2, "frequency_cm-1": 34, "speed_km_per_s": 3.0, "lifetime_ps": 3.9, "percent_of_heat": 1.5}, {"branch": 1, "at": "q = (1/9, 0, 0)", "equivalent_wavevectors": 2, "frequency_cm-1": 11, "speed_km_per_s": 1.5, "lifetime_ps": 19, "percent_of_heat": 1.5}], "heat_capacity_weighted_anharmonic_linewidth_percent_of_frequency": 6.1, "cubic_forces_at_classical_thermal_displacements_percent_of_harmonic": 21, "four_phonon_percent_of_heat_carrying_phonons_scattering": 21, "tunnelling_percent_of_conductivity": 43}, "structure": {"cell": {"a": 4.923, "b": 7.373, "c": 11.178, "alpha": 88.72, "beta": 90.75, "gamma": 105.72}, "sites": [["Ag", "1a", 0, 0, 0], ["Ag", "1b", 0, 0, 0.5], ["Ag", "1c", 0, 0.5, 0], ["Ag", "1g", 0, 0.5, 0.5], ["Ag", "2i", 0.455, 0.2876, 0.2672], ["Ag", "2i", 0.4561, 0.7786, 0.2517], ["F", "2i", 0.0151, 0.6594, 0.6355], ["F", "2i", 0.069, 0.7766, 0.9234], ["F", "2i", 0.1164, 0.6256, 0.1599], ["F", "2i", 0.1639, 0.7304, 0.4079], ["F", "2i", 0.2103, 0.0551, 0.6595], ["F", "2i", 0.3092, 0.1677, 0.9133], ["F", "2i", 0.3439, 0.0497, 0.1845], ["F", "2i", 0.3878, 0.1457, 0.4191], ["F", "2i", 0.4414, 0.4749, 0.6483], ["F", "2i", 0.47, 0.5724, 0.8803]], "relaxed_in": "r²SCAN", "starting_structure": "a measured one from the Crystallography Open Database"}, "ground_state": {"method": "r²SCAN", "program": "dft", "energy_above_hull_meV_per_atom": 0, "magnetic_order": "ferrimagnetic"}, "notes_on_the_results": {"notes": ["The direction of the lowest principal value lies 23° from a.", "The conductivity would be 19% higher without four-phonon scattering, and 3% lower in the relaxation-time approximation.", "Our own correction for the longest sound waves, which phono3py's mesh samples poorly, gives 7% of the conductivity.", "The grains' walls are taken to scatter every phonon. The conductivity in grains includes 0.52 W/(m K) of tunnelling, which was calculated again with the walls' scattering added to the modes' widths. The values by axis within one grain include tunnelling.", "Tunnelling isn't calculated again for the mean values without four-phonon scattering and with one isotope of each element, but is held at 0.52 W/(m K).", "By the fitted force constants, the lowest optical mode at Γ is 29 cm⁻¹, with 57% of its kinetic energy on Ag (17% on Ag3 and 12% on Ag1) and 43% on F; and the lowest mode of the waves that double the cell, at q = (0, 0, 1/2), is 16 cm⁻¹, moving the atoms mostly along b, with 66% of its kinetic energy on Ag (18% on Ag6 and 17% on Ag5) and 34% on F. Under 40 cm⁻¹ the fit can be off by tens of cm⁻¹, and can hide a weak instability. A mode can be low because its atoms are heavy, so these shares needn't show which atom is held most loosely.", "At 300 K its phonons are strongly damped. Heat then also shifts their frequencies, which is left out, and can change the value by a third or more.", "In its harmonic spectrum, by frozen waves, a mode at Γ or on the zone's boundary is too soft, beside the calculation's noise, to be sure of its frequency or that it's real.", "The remaining notes are on the crystal's structure and ground state.", "Its opposed Ag moments are equal, as in an antiferromagnet, and it counts as ferrimagnetic only because no symmetry relates their sites.", "Against the structure on which the magnetic orders were first compared, the lowest one's relaxation strains the crystal by up to 1.1% and shifts atoms by up to 0.15 Å.", "Without a U, the gap in r²SCAN of a compound with moments on an open d shell can be several times too narrow."]}, "run_times": {"this_property": ["Drawing of randomly displaced supercells: 5 s on 4 vCPUs (AMD EPYC).", "r²SCAN single point, 146 runs (spin-polarised): from 69 s (84 atoms, 16 k-points) to 14 min (140 atoms, 30 k-points) on 16 vCPUs, summing to 9.4 h.", "PBEsol+U single point, 3 runs (28 atoms, spin-polarised): from 11 s (24 k-points) to 70 s (112 k-points) on 16 vCPUs (Intel Xeon), summing to 95 s.", "PBEsol+U search for the lowest filling of the orbitals (28 atoms, 8 k-points, spin-polarised, light settings): 49 s on 4 vCPUs (Intel Xeon).", "PBEsol+U relaxation (28 atoms, 48 k-points, spin-polarised, 10 steps): 2.3 min on 16 vCPUs (Intel Xeon).", "PBEsol+U single point with band energies, 3 runs (28 atoms, 112 k-points, spin-polarised): from 68 s (bands at 30 k-points) to 93 s (bands at 109 k-points) on 16 vCPUs (Intel Xeon), summing to 4.2 min.", "PBEsol+U DFPT permittivity and Born charges with their ground state (28 atoms, 72 k-points, further k-points of its own for the field's response, spin-polarised): 4.9 min on 16 vCPUs (Intel Xeon).", "phono3py and FourPhonon, phonon Boltzmann transport with three-phonon scattering and randomly sampled four-phonon processes, after a fit of force constants to given forces (28 atoms, 135 three-phonon q-points): 19 min on 32 vCPUs (AMD EPYC).", "Together these used 165 vCPU-hours."]}}